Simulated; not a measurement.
{"formula": "C3H10N10O", "space_group": "P-1", "property": "band gap under pressure", "method": {"name": "r²SCAN+rVV10, from cells of slightly less and more volume with the shape and atoms relaxed, at 0 K", "program": "dft", "known_error": "In our tests of r²SCAN on nine mostly stiff crystals without moments, the gap's dE/d ln V was on average 1.0 eV from the measured one and its dE/dP 7 meV per GPa, though a soft crystal's error per GPa can be many times that."}, "notes": ["Its molecules, chains or layers are only weakly bound to one another, so the modulus, and any slope per GPa, is rough.", "The remaining notes are on the crystal's structure and ground state.", "In a crystal of molecules, the gap in r²SCAN+rVV10 was typically 35 to 45% narrower than by G₀W₀ in our tests."], "caution": "Some of these results are doubtful; see the notes after them.", "structure": {"cell": {"a": 3.582, "b": 7.811, "c": 14.73, "alpha": 84.5, "beta": 85.32, "gamma": 83.42}, "sites": [["C", "2i", 0.0748, 0.318, 0.3223], ["C", "2i", 0.3364, 0.744, 0.4568], ["C", "2i", 0.3844, 0.1473, 0.8445], ["H", "2i", 0.1988, 0.6687, 0.0211], ["H", "2i", 0.201, 0.2828, 0.0244], ["H", "2i", 0.1159, 0.732, 0.4119], ["H", "2i", 0.1819, 0.9615, 0.9345], ["H", "2i", 0.2582, 0.919, 0.2628], ["H", "2i", 0.331, 0.6977, 0.2478], ["H", "2i", 0.3333, 0.3981, 0.8753], ["H", "2i", 0.4546, 0.3685, 0.5465], ["H", "2i", 0.4636, 0.8634, 0.438], ["H", "2i", 0.4727, 0.8858, 0.8414], ["O", "2i", 0.4557, 0.4186, 0.11], ["N", "2i", 0.0127, 0.1488, 0.3245], ["N", "2i", 0.0403, 0.2474, 0.9765], ["N", "2i", 0.0406, 0.6162, 0.5985], ["N", "2i", 0.1455, 0.891, 0.5938], ["N", "2i", 0.1733, 0.7506, 0.5497], ["N", "2i", 0.2244, 0.4214, 0.2501], ["N", "2i", 0.2268, 0.2804, 0.8897], ["N", "2i", 0.3231, 0.3337, 0.1812], ["N", "2i", 0.3336, 0.9865, 0.8745], ["N", "2i", 0.4189, 0.8178, 0.2355]], "relaxed_in": "r²SCAN+rVV10", "starting_structure": "a measured one from the Crystallography Open Database"}, "values": {"gap_slope_with_pressure_meV_per_GPa": -39.6, "gap_slope_with_log_volume_eV": 0.57, "least_direct_gap_slope_with_log_volume_eV": 0.57, "hydrostatic_bulk_modulus_GPa": 14.3}, "ground_state": {"method": "r²SCAN+rVV10", "program": "dft", "energy_above_hull_meV_per_atom": 278, "band_gap_eV": 2.66, "magnetic_order": "none"}, "notes_on_the_results": {"notes": ["With 2% less and more volume (steps of 0.02 in ln V), and the shape and atoms relaxed, the pressure changes by +0.31 and −0.26 GPa, which is a bulk modulus of 14.3 GPa. Each 1% of volume changes a by 0.56%, b by 0.15% and c by 0.38%, and the angles too.", "The r²SCAN+rVV10 gap changes by −12 meV when squeezed and by +11 meV when stretched, so dE/d ln V is 0.57 eV and dE/dP is −39.6 meV per GPa.", "The gap stays direct, so the least direct gap has nearly the same slope.", "A slope of under 1 eV in the volume is within the method's error, so even its sign is unsure.", "The remaining notes are on the crystal's structure and ground state.", "Its volume ends 8% smaller than in the measured structure from which it began. The calculation leaves out thermal and zero-point expansion."]}, "run_times": {"this_property": ["r²SCAN+rVV10 relaxation in a fixed cell, 9 runs (48 atoms, 108 k-points): from 26 s (1 step) to 2.7 min (11 steps) on 16 vCPUs, summing to 12 min.", "r²SCAN+rVV10 single point with band energies, 3 runs (48 atoms, 24 k-points): from 7 s to 27 s (both of those: bands at 47 k-points) on 16 vCPUs, summing to 60 s.", "Together these used 3.4 vCPU-hours."]}}